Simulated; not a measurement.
{"material": "amorphous SiO₂/largely crystalline HfO₂ with an oxide layer of 75% Ga and 25% Nd", "family": "dipole layers between amorphous silica and largely crystalline hafnia", "design": {"dopant": "Ga", "codopant": "Nd", "share": 25}, "added_cations_1e14_per_cm2": {"Ga": 5.44, "Nd": 1.81}, "method": "Learned potentials made this structure. NEP89 quenched the two films, and PET-MAD relaxed them, and then, with every mass set to 25 u, melted the middle of the stack at 5000 K, held it at 3200 K for 4.5 ps, cooled it to 1400 K in 9 ps and then to 100 K, and relaxed it. r²SCAN in our DFT code at 500 eV (PAW, Γ point, dipole correction) then relaxed it for up to 12 steps, towards 0.12 eV/Å. Atoms tagged 0 stayed where the potentials put them, and those tagged 2 moved as one body. The undoped stacks' and crystalline oxides' values were calculated beforehand in our DFT code, with the same PAW files. A threshold shift is the vacuum step of a blank, which is the same stack with a layer of HfO₂, less this stack's. The learned potential is poor for open 4f shells, so it melted La in place of Nd, and only the DFT relaxation tells the two apart. There Nd is trivalent, with its 4f electrons held in the core, so their levels are left out of the gap.", "check_against_measurements": "This method missed its check: for six elements, differences between mean shifts were 0.32 V off, where 0.25 was allowed and predicting no change gives 0.44. That supports a large change's direction, and not its size. The other quantities are unchecked. No measured shift was compared for Ga. No measured shift was compared for Nd.", "limits": "There is no silicon channel, gate metal or fixed charge, and the layer was put at the interface by hand. The potentials have no explicit long-range electrostatics. PET-MAD's energies favour large dipoles more than r²SCAN's do, so it probably exaggerates differences between layers. The slab's free faces can set its gap. The melt's height is fixed by an assumed volume for each oxide, which the added thickness mostly repeats.", "note": "This is one small glass. Its step scatters from glass to glass by 0.6 to 1.2 V, depending on the layer, so only the mean of many is a prediction. A state's shares are as our DFT code divides it among the atoms, and another division would give other shares.", "caution": "Some of these results are doubtful; see the notes after them.", "zero_of_the_shifts": "The blank only adds HfO₂ to HfO₂, which should shift nothing, yet its vacuum step lies 0.26 ± 0.05 V from that of the stack with no layer, for an unknown cause. So the zero of these shifts is unsure by about that much, and those from the blank were mostly more negative than the measured ones. This layer's mean shift is negative from the blank and positive from the stack with no layer, so the calculation doesn't show which way it moves a threshold.", "threshold_shift_of_all_cells_V": {"mean": -0.177, "standard_error": 0.075, "cells": 128, "mean_from_the_stack_with_no_layer": 0.088}, "r2SCAN": {"vacuum_step_hafnia_less_silica_eV": -1.736, "slab_gap_eV": 3.71, "highest_filled_state_shares": {"Si": 0.0, "O": 0.94, "Hf": 0.06, "Ga": 0.0, "Nd": 0.0}, "lowest_empty_state_shares": {"Si": 0.01, "O": 0.46, "Hf": 0.46, "Ga": 0.06, "Nd": 0.01}, "threshold_shift_V": -0.116, "largest_force_left_eV_per_angstrom": 0.108, "dopants": {"Ga": {"effective_coordination_number": 3.78, "oxygen_bond_angstrom": 1.84, "share_of_its_oxygens_on_Si": 0.55, "share_of_its_oxygens_on_Hf": 0.41}, "Nd": {"effective_coordination_number": 4.91, "oxygen_bond_angstrom": 2.369, "share_of_its_oxygens_on_Si": 0.55, "share_of_its_oxygens_on_Hf": 0.45}}, "Si_O_Si_bridges": 39, "oxygens_on_one_Si": 18, "O_O_bonds": 0}, "structure_from_the_learned_potentials": {"cell_angstrom": [10.5, 10.5, 29.0], "elements": "Si Si Si O O O O O Si O O O O O O O O O Si O Si O O O Si O O O O O Si O Si O O Si Si O Si Si Si O O O Si O O O Si O O Si O Si Si O O O O O O O O Si O O O Si Si O Si Si Hf O O Hf Hf O Hf O O O O O O Hf O Hf O Hf Hf O O Hf Hf O O O O Hf O O Hf O O O O Hf Hf Hf O Hf O O O O O Hf O O O O O Hf O Hf Hf O Hf O O O Hf O Hf O O O O O Hf O O O O O O O Ga O O O O Ga O Nd Nd O Ga Ga Ga O Ga O", "tags": "10100011001001011011010010101011010110001111011001101101000110010101100012212221222112122222121212221112112111221111212111212122111122222121112111111111111111111111", "positions_angstrom": [[8.475, 5.35, 12.197], [5.356, 6.507, 6.01], [5.555, 1.587, 9.297], [4.18, 5.397, 5.849], [1.628, 4.806, 5.777], [1.114, 8.47, 7.944], [4.945, 2.39, 10.522], [4.636, 0.139, 12.148], [8.049, 5.33, 6.222], [6.78, 2.412, 8.675], [0.77, 1.145, 15.322], [6.089, 2.103, 6.158], [2.906, 4.525, 8.073], [1.785, 10.085, 12.69], [0.042, 10.028, 6.145], [7.167, 1.044, 12.281], [7.887, 3.865, 12.144], [6.75, 5.894, 5.417], [2.805, 5.623, 9.286], [7.495, 6.411, 11.353], [1.043, 8.726, 6.352], [5.607, 7.811, 9.895], [2.514, 9.02, 5.793], [9.442, 9.755, 8.478], [0.55, 1.73, 9.716], [4.476, 9.098, 7.696], [2.451, 7.599, 12.271], [7.927, 3.803, 6.73], [10.028, 2.281, 13.248], [8.487, 1.21, 6.927], [0.216, 4.703, 10.405], [1.369, 7.853, 18.34], [0.017, 8.71, 9.102], [10.175, 5.068, 11.905], [3.513, 2.834, 6.136], [9.874, 1.87, 14.803], [6.185, 0.011, 11.508], [0.571, 7.324, 5.691], [4.574, 1.642, 6.509], [4.758, 7.742, 8.53], [3.732, 7.181, 13.187], [9.636, 1.556, 10.501], [6.109, 0.19, 9.904], [4.048, 8.26, 14.412], [0.358, 5.767, 6.13], [0.955, 3.315, 10.081], [0.72, 8.901, 10.574], [5.62, 6.753, 7.593], [9.351, 6.058, 8.656], [1.341, 5.798, 9.998], [9.26, 4.806, 9.655], [4.083, 9.208, 6.115], [1.907, 0.977, 10.179], [10.017, 6.974, 14.169], [9.804, 0.37, 7.349], [9.572, 7.424, 9.427], [4.896, 7.964, 5.391], [0.142, 5.61, 7.751], [4.504, 1.344, 8.114], [6.745, 9.007, 11.865], [9.969, 10.027, 17.011], [0.369, 1.413, 8.054], [4.37, 0.25, 5.691], [0.894, 10.322, 16.302], [9.456, 5.36, 5.395], [10.466, 8.117, 13.076], [3.315, 7.041, 8.696], [1.204, 8.685, 12.143], [6.281, 7.522, 11.347], [8.207, 6.273, 7.542], [3.06, 4.377, 6.45], [7.349, 2.369, 7.139], [4.255, 5.282, 15.691], [9.838, 5.13, 23.553], [6.341, 7.937, 23.608], [7.472, 7.172, 16.169], [1.091, 9.088, 23.177], [9.84, 10.38, 23.554], [8.088, 3.837, 23.182], [6.9, 9.055, 15.577], [1.09, 7.618, 21.787], [1.088, 5.093, 21.595], [2.838, 5.13, 23.549], [0.466, 5.601, 17.553], [9.877, 3.353, 15.552], [2.84, 1.254, 22.079], [2.371, 1.444, 19.898], [8.092, 9.087, 23.182], [6.336, 2.687, 23.609], [6.339, 1.251, 22.084], [1.089, 3.838, 23.177], [8.087, 2.366, 21.795], [8.032, 8.475, 17.827], [2.84, 6.504, 22.079], [8.042, 5.016, 19.416], [4.598, 10.343, 21.596], [6.243, 8.761, 20.031], [2.84, 7.94, 23.604], [4.595, 5.094, 21.597], [4.59, 3.838, 23.179], [4.492, 2.447, 18.328], [1.196, 2.8, 17.643], [2.339, 6.049, 18.193], [8.09, 7.617, 21.793], [2.867, 9.348, 20.021], [6.467, 1.296, 16.414], [8.089, 5.09, 21.599], [9.931, 7.386, 18.174], [7.974, 10.38, 16.63], [1.159, 10.115, 19.474], [4.592, 7.618, 21.791], [9.837, 1.252, 22.082], [1.836, 0.251, 17.586], [10.229, 1.211, 19.981], [2.584, 4.243, 19.393], [6.229, 5.923, 19.92], [8.089, 10.341, 21.599], [7.972, 9.491, 19.687], [6.339, 5.128, 23.556], [9.564, 3.68, 18.938], [4.386, 5.268, 17.765], [7.464, 0.595, 18.645], [1.088, 10.343, 21.595], [1.004, 2.894, 19.675], [9.843, 7.939, 23.605], [4.376, 8.333, 19.494], [4.593, 9.088, 23.18], [1.087, 2.367, 21.788], [3.012, 1.987, 17.066], [2.844, 2.577, 12.405], [2.833, 6.537, 16.274], [1.539, 9.046, 15.604], [6.341, 6.501, 22.083], [4.59, 2.368, 21.79], [9.839, 6.502, 22.081], [6.34, 10.378, 23.558], [2.841, 10.38, 23.547], [8.233, 5.914, 17.613], [2.838, 2.69, 23.603], [3.743, 5.106, 10.507], [4.722, 4.446, 19.505], [3.362, 6.599, 19.881], [9.84, 2.689, 23.606], [9.537, 6.39, 19.886], [6.615, 3.476, 19.138], [9.388, 7.485, 15.613], [8.662, 6.168, 13.615], [3.686, 0.704, 15.759], [10.264, 3.94, 17.227], [8.648, 0.898, 15.056], [3.197, 3.548, 15.71], [5.104, 7.053, 12.34], [4.268, 8.5, 17.532], [3.145, 8.382, 16.079], [6.097, 5.957, 15.505], [1.456, 4.03, 13.878], [5.312, 0.038, 14.543], [0.702, 5.952, 14.442], [3.7, 3.46, 11.104], [2.796, 0.762, 11.776], [8.636, 2.161, 11.938], [3.514, 5.658, 13.793], [6.271, 1.984, 18.081], [9.918, 8.958, 19.617]]}, "structure_after_r2SCAN": {"cell_angstrom": [10.5, 10.5, 29.0], "elements": "Si Si Si O O O O O Si O O O O O O O O O Si O Si O O O Si O O O O O Si O Si O O Si Si O Si Si Si O O O Si O O O Si O O Si O Si Si O O O O O O O O Si O O O Si Si O Si Si Hf O O Hf Hf O Hf O O O O O O Hf O Hf O Hf Hf O O Hf Hf O O O O Hf O O Hf O O O O Hf Hf Hf O Hf O O O O O Hf O O O O O Hf O Hf Hf O Hf O O O Hf O Hf O O O O O Hf O O O O O O O Ga O O O O Ga O Nd Nd O Ga Ga Ga O Ga O", "tags": "10100011001001011011010010101011010110001111011001101101000110010101100012212221222112122222121212221112112111221111212111212122111122222121112111111111111111111111", "positions_angstrom": [[8.437, 5.292, 12.229], [5.356, 6.507, 6.01], [5.553, 1.586, 9.294], [4.18, 5.397, 5.849], [1.628, 4.806, 5.777], [1.114, 8.47, 7.944], [4.942, 2.377, 10.529], [4.599, 0.087, 12.11], [8.049, 5.33, 6.222], [6.78, 2.412, 8.675], [0.72, 0.818, 15.129], [6.089, 2.103, 6.158], [2.906, 4.525, 8.073], [1.817, 9.96, 12.673], [0.042, 10.028, 6.145], [7.135, 0.999, 12.21], [7.873, 3.801, 12.179], [6.75, 5.894, 5.417], [2.807, 5.614, 9.286], [7.505, 6.394, 11.404], [1.043, 8.726, 6.352], [5.62, 7.788, 9.886], [2.514, 9.02, 5.793], [9.442, 9.755, 8.478], [0.516, 1.715, 9.705], [4.476, 9.098, 7.696], [2.428, 7.459, 12.156], [7.927, 3.803, 6.73], [10.031, 2.045, 13.091], [8.487, 1.21, 6.927], [0.192, 4.693, 10.413], [1.281, 7.444, 18.032], [0.017, 8.71, 9.102], [10.108, 5.05, 11.904], [3.513, 2.834, 6.136], [9.822, 1.531, 14.614], [6.142, -0.024, 11.466], [0.571, 7.324, 5.691], [4.574, 1.642, 6.509], [4.758, 7.742, 8.53], [3.666, 6.916, 13.055], [9.558, 1.541, 10.396], [6.076, 0.158, 9.866], [3.962, 7.933, 14.331], [0.358, 5.767, 6.13], [0.914, 3.287, 10.137], [0.72, 8.873, 10.565], [5.62, 6.753, 7.593], [9.351, 6.058, 8.656], [1.34, 5.763, 10.009], [9.252, 4.797, 9.638], [4.083, 9.208, 6.115], [1.85, 0.936, 10.182], [10.132, 6.831, 14.146], [9.804, 0.37, 7.349], [9.57, 7.422, 9.426], [4.896, 7.964, 5.391], [0.142, 5.61, 7.751], [4.504, 1.344, 8.114], [6.646, 8.963, 11.9], [9.906, 9.744, 16.85], [0.369, 1.413, 8.054], [4.37, 0.25, 5.691], [0.815, 9.976, 16.092], [9.456, 5.36, 5.395], [10.465, 7.977, 13.023], [3.315, 7.041, 8.696], [1.212, 8.579, 12.108], [6.256, 7.468, 11.341], [8.207, 6.273, 7.542], [3.06, 4.377, 6.45], [7.349, 2.369, 7.139], [4.178, 4.913, 15.451], [9.706, 4.64, 23.29], [6.21, 7.447, 23.346], [7.52, 6.703, 15.748], [0.96, 8.598, 22.915], [9.708, 9.89, 23.292], [7.957, 3.348, 22.92], [6.923, 8.588, 15.22], [0.958, 7.128, 21.524], [0.956, 4.604, 21.332], [2.707, 4.641, 23.286], [0.395, 5.146, 17.355], [9.797, 3.007, 15.367], [2.708, 0.765, 21.816], [2.257, 1.002, 19.663], [7.96, 8.597, 22.919], [6.205, 2.198, 23.347], [6.207, 0.761, 21.821], [0.958, 3.348, 22.914], [7.956, 1.877, 21.533], [7.944, 8.043, 17.53], [2.709, 6.015, 21.816], [7.921, 4.608, 19.129], [4.466, 9.854, 21.334], [6.152, 8.332, 19.788], [2.709, 7.451, 23.342], [4.463, 4.605, 21.334], [4.458, 3.348, 22.917], [4.408, 2.008, 18.046], [1.056, 2.351, 17.442], [2.258, 5.633, 17.948], [7.959, 7.128, 21.53], [2.691, 8.883, 19.824], [6.365, 0.774, 16.128], [7.957, 4.601, 21.336], [9.844, 6.964, 17.894], [7.917, 9.927, 16.343], [1.027, 9.685, 19.208], [4.461, 7.129, 21.528], [9.706, 0.762, 21.819], [1.802, -0.156, 17.352], [10.111, 0.754, 19.729], [2.504, 3.786, 19.138], [6.112, 5.47, 19.67], [7.957, 9.852, 21.337], [7.871, 9.045, 19.387], [6.207, 4.638, 23.293], [9.44, 3.242, 18.765], [4.293, 4.831, 17.505], [7.369, 0.158, 18.361], [0.956, 9.854, 21.332], [0.908, 2.477, 19.46], [9.711, 7.45, 23.342], [4.252, 7.939, 19.339], [4.462, 8.598, 22.917], [0.956, 1.877, 21.525], [2.897, 1.609, 16.803], [2.801, 2.512, 12.363], [2.776, 6.167, 16.057], [1.43, 8.698, 15.363], [6.209, 6.012, 21.82], [4.459, 1.879, 21.527], [9.707, 6.013, 21.818], [6.208, 9.888, 23.295], [2.709, 9.891, 23.285], [8.171, 5.471, 17.292], [2.706, 2.201, 23.34], [3.762, 5.078, 10.481], [4.622, 3.987, 19.231], [3.243, 6.165, 19.634], [9.708, 2.2, 23.344], [9.4, 5.942, 19.627], [6.519, 3.038, 18.832], [9.555, 7.245, 15.628], [8.621, 6.082, 13.711], [3.582, 0.366, 15.506], [10.136, 3.514, 17.069], [8.623, 0.524, 14.824], [3.01, 3.232, 15.486], [5.08, 6.904, 12.272], [4.142, 8.14, 17.384], [2.989, 8.025, 15.973], [6.032, 5.538, 15.244], [1.329, 3.712, 13.808], [5.207, -0.472, 14.369], [0.744, 5.732, 14.282], [3.706, 3.455, 11.14], [2.758, 0.696, 11.756], [8.579, 2.094, 11.849], [3.451, 5.355, 13.548], [6.18, 1.526, 17.788], [9.815, 8.494, 19.369]]}, "notes_on_the_results": {"known_limit": "Where our DFT code holds a lanthanide's 4f shell in the core, it uses pslibrary's PAW files with an added f projector. That projector was set by agreement with VASP, so a repeat in VASP isn't wholly independent. "}, "run_times": ["melt and quench of 2 cells with the learned potential PET-MAD, 64 runs (164 atoms): 2,640 to 5,559 s each on 4 vCPUs (AMD EPYC, Intel Xeon).", "r²SCAN relaxation in our DFT code, 128 runs (164 atoms): 117 to 1,167 s each on 16 vCPUs (AMD EPYC, Intel Xeon).", "HSE06 single point in our DFT code, 4 runs (164 atoms): 481 to 775 s each on 16 vCPUs (AMD EPYC, Intel Xeon)."]}